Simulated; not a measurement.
{"formula": "C5H8BrCuF2NO2", "space_group": "P2_1/m", "property": "electric field gradients and quadrupole couplings", "method": {"name": "r²SCAN+rVV10", "program": "dft", "known_error": "In our tests on 74 crystals, none a known magnet or with a U, 83 quadrupole couplings lay typically 10% from the measured ones, but small ones can be far off, and in four salts with nearly degenerate d orbitals Fe's Mössbauer splittings were mostly 1.6 to 3 times too large."}, "notes": ["The gradients are for atoms at rest. Vzz is the tensor's principal value of largest size. A coupling is the size of eQVzz/h, for the isotope's tabulated quadrupole moment Q (Stone, IAEA, INDC(NDS)-0833, 2021). A site's number counts its element's sites in the structure's order.", "The gradients are those of the magnetic state, whose order, uneven filling of the orbitals or slight distortion can give a site a gradient or an asymmetry that the structure's symmetry forbids. Where it makes a site's atoms differ, the largest is given. An NQR line leaves out the hyperfine field of that order, which would split it.", "Our tests had no ²H, and no ¹⁴N in a molecule. Where water or a CH₃, NH₃ or NH₄ group turns, a measured coupling is an average, and can be far smaller.", "The remaining notes are on the crystal's structure and ground state.", "r²SCAN binds monovalent Cu in oxides too weakly against divalent Cu and the metal, by about 0.1 eV for each Cu atom in our test against measurement. So it makes Cu₂O unstable against CuO and Cu, though the real one is stable. r²SCAN binds monovalent Cu in halides too weakly against divalent Cu and the metal, by 0.3 to 0.5 eV for each Cu atom in our tests against measurement. So it makes the real CuCl, CuBr and CuI unstable, and halides with less Cu too stable.", "Without a U, the gap in r²SCAN+rVV10 of a compound with moments on an open d shell can be several times too narrow.", "r²SCAN+rVV10 can choose the wrong magnetic order, or give one to a crystal that really has none."], "caution": "Some of these results are doubtful; see the notes after them.", "structure": {"cell": {"a": 7.688, "b": 6.59, "c": 8.457, "beta": 105.67}, "sites": [["N", "2e", 0.136, 0.25, 0.1556], ["H", "2e", 0.308, 0.25, 0.8305], ["H", "2e", 0.3979, 0.25, 0.1391], ["H", "2e", 0.8659, 0.25, 0.1515], ["H", "2e", 0.984, 0.25, 0.6809], ["H", "4f", 0.1749, 0.569, 0.5784], ["H", "4f", 0.3791, 0.5688, 0.5775], ["Cu", "2e", 0.2196, 0.25, 0.4017], ["C", "2e", 0.0259, 0.25, 0.8141], ["C", "2e", 0.2076, 0.25, 0.8983], ["C", "2e", 0.258, 0.25, 0.0681], ["C", "2e", 0.9015, 0.25, 0.9062], ["C", "2e", 0.9594, 0.25, 0.0762], ["O", "4f", 0.2765, 0.0204, 0.5772], ["Br", "2e", 0.6523, 0.25, 0.7992], ["F", "2e", 0.4649, 0.25, 0.403], ["F", "2e", 0.9783, 0.25, 0.4185]], "relaxed_in": "r²SCAN+rVV10", "starting_structure": "a measured one from the Crystallography Open Database"}, "values": {"sites": {"N": {"Vzz_1e21_V_per_m2": -5.69, "asymmetry": 0.12, "isotope": "14N", "quadrupole_coupling_size_MHz": 2.81, "highest_NQR_line_MHz": 2.19}, "H1": {"Vzz_1e21_V_per_m2": 2.89, "asymmetry": 0.05, "isotope": "2H", "quadrupole_coupling_size_MHz": 0.2, "highest_NQR_line_MHz": 0.153}, "H2": {"Vzz_1e21_V_per_m2": 2.8, "asymmetry": 0.06, "isotope": "2H", "quadrupole_coupling_size_MHz": 0.194, "highest_NQR_line_MHz": 0.148}, "H3": {"Vzz_1e21_V_per_m2": 2.8, "asymmetry": 0.06, "isotope": "2H", "quadrupole_coupling_size_MHz": 0.194, "highest_NQR_line_MHz": 0.148}, "H4": {"Vzz_1e21_V_per_m2": 2.72, "asymmetry": 0.04, "isotope": "2H", "quadrupole_coupling_size_MHz": 0.188, "highest_NQR_line_MHz": 0.142}, "H5": {"Vzz_1e21_V_per_m2": 3.4, "asymmetry": 0.13, "isotope": "2H", "quadrupole_coupling_size_MHz": 0.235, "highest_NQR_line_MHz": 0.184}, "H6": {"Vzz_1e21_V_per_m2": 3.29, "asymmetry": 0.14, "isotope": "2H", "quadrupole_coupling_size_MHz": 0.228, "highest_NQR_line_MHz": 0.178}, "Cu": {"Vzz_1e21_V_per_m2": 21.3, "asymmetry": 0.51, "Vzz_axis": "along a (towards a neighbouring F)", "isotope": "63Cu", "quadrupole_coupling_size_MHz": 113, "highest_NQR_line_MHz": 59.1}, "C1": {"Vzz_1e21_V_per_m2": 3.74, "asymmetry": 0.21}, "C2": {"Vzz_1e21_V_per_m2": 3.32, "asymmetry": 0.17}, "C3": {"Vzz_1e21_V_per_m2": -3.12, "asymmetry": 0.99}, "C4": {"Vzz_1e21_V_per_m2": -3.2, "asymmetry": 0.49}, "C5": {"Vzz_1e21_V_per_m2": -2.62, "asymmetry": 0.98}, "O": {"Vzz_1e21_V_per_m2": -12.8, "asymmetry": 0.74, "isotope": "17O", "quadrupole_coupling_size_MHz": 7.9, "highest_NQR_line_MHz": 2.18}, "Br": {"Vzz_1e21_V_per_m2": 77.3, "asymmetry": 0.07, "isotope": "79Br", "quadrupole_coupling_size_MHz": 577, "highest_NQR_line_MHz": 289}, "F1": {"Vzz_1e21_V_per_m2": 10.5, "asymmetry": 0.45}, "F2": {"Vzz_1e21_V_per_m2": 9.61, "asymmetry": 0.43}}}, "ground_state": {"method": "r²SCAN+rVV10", "program": "dft", "energy_above_hull_meV_per_atom": 209, "magnetic_order": "antiferromagnetic"}, "notes_on_the_results": {"notes": ["By Löwdin's projections, Cu's d orbitals hold 9.22 electrons, and dxy + dx²−y² − (dxz + dyz)/2 − dz² is +0.62, with z along the axis of Vzz. These counts move charge from anions to cations, so they compare only between sites with like neighbours, and to about 0.03 electron. A positive imbalance makes Vzz more positive, but uneven p orbitals, which aren't counted, often outweigh it.", "Where the asymmetry is near 1, Vzz's sign and axis say little."]}, "run_times": {"this_property": ["r²SCAN+rVV10 single point with electric field gradients (40 atoms, 100 k-points, spin-polarised): 79 s on 16 vCPUs (AMD EPYC).", "r²SCAN+rVV10 single point (40 atoms, 100 k-points, spin-polarised): 1.8 min on 16 vCPUs (Intel Xeon).", "Together these used 50 vCPU-minutes."]}}